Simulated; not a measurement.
{"formula": "YBiCu2O2S2", "space_group": "P4mm", "property": "effective masses", "method": {"name": "r²SCAN without spin–orbit coupling or phonons, as the bare bands' conductivity masses, averaged over each edge's carriers at 300 K", "program": "The DFT code and BoltzTraP2 26.3.1", "known_error": "Without spin–orbit coupling, masses in compounds of Tl, Pb, Bi, Po or At can be far off, and in our tests on two lead chalcogenides were about four times the measured ones or more."}, "notes": ["A carrier's mass is the harmonic mean over directions.", "The distance to the next band is the least at one k-point, among the states within 0.1 eV of the edge.", "Spin–orbit coupling on its heavy atoms can change the masses markedly.", "Coordinates of k are in the reciprocal axes of the conventional cell.", "The remaining notes are on the crystal's structure and ground state.", "r²SCAN binds monovalent Cu in oxides too weakly against divalent Cu and the metal, by about 0.1 eV for each Cu atom in our test against measurement. So it makes Cu₂O unstable against CuO and Cu, though the real one is stable.", "r²SCAN puts Cu's and Ag's filled d levels too high, so such a compound's gap is typically 0.6 to 1.1 eV too narrow, and can close.", "With spin–orbit coupling a gap in r²SCAN is usually too narrow, so it needn't be nearer the real one than the gap without."], "values": {"electron_mass_mₑ": 0.3, "electron_masses_by_direction_mₑ": {"in the ab plane": 0.24, "along c": 0.67}, "electron_density_of_states_mass_mₑ": 0.32, "effective_density_of_conduction_states_at_300_K_per_cm3": 4.6e+18, "conduction_bottom_at": "Z", "distance_to_the_next_conduction_band_eV": 1.16, "hole_mass_mₑ": 2.4, "hole_masses_by_direction_mₑ": {"in the ab plane": 2.1, "along c": 3.2}, "hole_density_of_states_mass_mₑ": 5.5, "effective_density_of_valence_states_at_300_K_per_cm3": 3.3e+20, "valence_top_at": "near k = (0.13, 0.13, 0)", "distance_to_the_next_valence_band_eV": 0.0}, "structure": {"cell": {"a": 3.826, "c": 8.506}, "sites": [["Y", "1a", 0, 0, 0], ["Bi", "1b", 0.5, 0.5, 0.285], ["Cu", "2c", 0.5, 0, 0.6555], ["O", "2c", 0.5, 0, 0.1411], ["S", "1a", 0, 0, 0.4923], ["S", "1b", 0.5, 0.5, 0.8301]], "relaxed_in": "r²SCAN", "starting_structure": "a calculated one from the Open Quantum Materials Database"}, "ground_state": {"method": "r²SCAN", "program": "dft", "energy_above_hull_meV_per_atom": 25, "magnetic_order": "none"}, "run_times": {"this_property": ["r²SCAN single point with band energies, 4 runs (8 atoms, 72 k-points): from 8 s (bands at 1 k-point) to 25 s (bands at 179 k-points) on 4 vCPUs (AMD EPYC), summing to 65 s.", "r²SCAN single point with band energies, 3 runs (8 atoms, 72 k-points): from 11 s (bands at 252 k-points) to 16 s (bands at 320 k-points) on 16 vCPUs (AMD EPYC), summing to 41 s.", "BoltzTraP2, band interpolation and Boltzmann transport (8 atoms, 3 bands, 519 irreducible k-points): 29 s on 4 vCPUs (AMD EPYC).", "Together these used 17 vCPU-minutes."]}}